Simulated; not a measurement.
{"material": "AuPb₂", "family": "compounds of solder joints and wire bonds", "design": {"compound": "AuPb2", "pad": "Au", "solder": "Pb"}, "formula": "AuPb2", "started_from": "a measured structure of the plain compound (Wyckoff, Crystal Structures, volume 1, 1963; Crystallography Open Database 9009123)", "space_group_of_that_start": "I4/mcm", "method": "r²SCAN, at 0 K, with the cell and atoms relaxed and without spin–orbit coupling", "check_against_measurements": {"summary": "For plain compounds the change of volume passed its check against diffraction, where differences between two missed by 1.6 percentage points (root mean square, 106 crystals), or 2.1 for those of Fe and Co (19). Differences in the heat missed calorimetry's by 11 kJ for each mole of atoms on 44 crystals, and by 9 on 8 of Fe and Co. Young's modulus was compared with measurements on 15, one of them calculated in another structure, while Fe₃Al, tried later, gave no value. The energy above rivals is unchecked.", "properties": {"change of volume": {"bar": "met", "least_change_taken_as_resolved": "2.2 percentage points"}, "heat of reaction": {"bar": "missed, with an error in a change of 11 kJ for each mole of atoms, against a bar of 8 and 27 for predicting no change", "least_change_taken_as_resolved": "11.1 kJ/mol of atoms"}, "Young's modulus": {"bar": "missed, with an error in a ratio of a factor of 1.33, against a bar of 1.22 and 1.58 for predicting no change", "least_change_taken_as_resolved": "34%"}}}, "warnings": "The compound is in the lowest of the ordered structures that were tried, which isn't always the one that is known, and it may form only when hot or under pressure. Most measured compounds of Cu, Ni, Fe and Co give out more heat than is calculated, so a positive heat needn't mean that one doesn't form. The rivals are the elements and a list of binary compounds, calculated in the same way, with no solid solutions or ternary compounds. Phonons aren't tested.", "volume_change_on_forming_from_the_solid_elements_percent": -1.48, "heat_of_formation_kJ_per_mole_of_atoms": -7.87, "energy_above_its_rivals_kJ_per_mole_of_atoms": -1.84, "rivals_lowest_mixture_by_shares_of_the_atoms": {"Au2Pb": 0.2, "AuPb3": 0.8}, "largest_move_of_an_atom_on_relaxing_angstrom": 0.07, "largest_strain_of_the_cells_shape_percent": 0.4, "passes_the_test_of_stability": true, "test_of_stability": "On relaxing, no atom moves by over 0.6 Å and the cell's shape strains by at most 12%. The crystal also lies at most 5 kJ for each mole of atoms above its rivals, or, if the compound without additives already lies above its own rivals, at most 5 kJ more than that.", "volume_cubic_angstrom_per_atom": 26.225, "density_g_per_cm3": 12.904, "structure_before_relaxing": {"cell_angstrom": [[-3.655, 3.655, 2.822], [3.655, -3.655, 2.822], [3.655, 3.655, -2.822]], "symbols": ["Au", "Au", "Pb", "Pb", "Pb", "Pb"], "fractional_positions": [[0.25, 0.25, 0.0], [0.75, 0.75, 0.0], [0.667, 0.167, 0.834], [0.333, 0.833, 0.166], [0.167, 0.333, 0.5], [0.833, 0.667, 0.5]]}, "structure_after_relaxing": {"cell_angstrom": [[-3.7006, 3.7006, 2.8725], [3.7006, -3.7006, 2.8725], [3.7006, 3.7006, -2.8725]], "symbols": ["Au", "Au", "Pb", "Pb", "Pb", "Pb"], "fractional_positions": [[0.25, 0.25, 0.0], [0.75, 0.75, 0.0], [0.6603, 0.1603, 0.8206], [0.3397, 0.8397, 0.1794], [0.1603, 0.3397, 0.5], [0.8397, 0.6603, 0.5]]}, "hill_moduli_GPa": {"young": 33.1, "bulk": 63.1, "shear": 11.7}, "elastic_constants_in_the_relaxed_structures_axes_GPa": [[75.5, 54.5, 56.2, 0.0, -0.0, -0.0], [54.5, 75.5, 56.2, 0.0, -0.0, -0.0], [56.2, 56.2, 84.8, 0.0, -0.0, -0.0], [0.0, 0.0, 0.0, 12.0, 0.0, 0.0], [-0.0, -0.0, -0.0, 0.0, 12.0, 0.0], [-0.0, -0.0, -0.0, 0.0, 0.0, 11.7]], "elasticity": "Voigt order xx, yy, zz, yz, xz, xy, with engineering shears, from stresses under strains of about 1% with the atoms relaxed. The moduli are Hill's means for random grains.", "run_times": ["r²SCAN relaxation of the cell (6 atoms): 75 s on 4 vCPUs (AMD EPYC).", "r²SCAN relaxation of the cell (6 atoms): 33 s on 16 vCPUs (AMD EPYC).", "r²SCAN relaxation in a strained cell, 6 runs (6 atoms): 82 to 281 s each on 16 vCPUs (AMD EPYC, Intel Xeon).", "r²SCAN bands in the DFT code (6 atoms): 70 s on 16 vCPUs (Intel Xeon)."]}